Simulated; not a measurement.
{"formula": "AgCuSbO4", "space_group": "Imma", "property": "Bader charges", "method": {"name": "r²SCAN+U (U = 3 eV on Cu), with Bader's analysis of the density", "program": "our DFT code", "known_error": "In our tests on over 100 crystals, our DFT code's and VASP's mean charges of an element differed by 0.01 e in the median, and by about 0.3 e at most, in perchlorates, where our DFT code's match a calculation with all the electrons."}, "notes": ["Sites are numbered by element in the order of the structure's list, and are given only where an element's atoms differ by 0.05 e or more.", "A Bader charge is not an oxidation state: in a salt it's usually smaller, and in an alloy it also counts how the atoms share the space.", "Our own script averages the atoms' charges, and gives any maximum of the density on a bond between two like atoms of a non-metal or metalloid to those atoms.", "The values leave out spin–orbit coupling.", "The remaining notes are on the crystal's structure and ground state.", "In our tests on ten oxides and oxychlorides of divalent Cu, the gap in r²SCAN with a U missed measured ones by 0.4 eV on average, and was from 1.0 too narrow to 0.4 too wide.", "r²SCAN+U can choose the wrong magnetic order, or give one to a crystal that really has none.", "Where Cu is beyond divalent, the gap and the moments can be false: r²SCAN with a U gave both to LaCuO₃, whose films are paramagnetic metals (Wang et al., arXiv:2504.07369, 2025)."], "caution": "The crystal's structure or ground state is in some doubt; see the notes after the results.", "values": {"mean_charges_e": {"Ag": 0.68, "Cu": 1.19, "Sb": 2.98, "O": -1.21}, "charges_of_unlike_sites_e": {"O1": -1.18, "O2": -1.24}, "mean_basin_volumes_Å3": {"Ag": 18.9, "Cu": 10.9, "Sb": 9.4, "O": 12.6}}, "structure": {"cell": {"a": 5.695, "b": 6.17, "c": 10.211}, "sites": [["Ag", "4e", 0, 0.25, 0.6753], ["Cu", "4c", 0.25, 0.25, 0.25], ["Sb", "4a", 0, 0, 0], ["O", "8h", 0, 0.0429, 0.1948], ["O", "8i", 0.2283, 0.25, 0.9916]], "relaxed_in": "r²SCAN+U (U = 3 eV on Cu)", "starting_structure": "a calculated one from the Alexandria database"}, "ground_state": {"method": "r²SCAN+U", "program": "our DFT code", "energy_above_hull_meV_per_atom": 48, "magnetic_order": "ferromagnetic", "kind_of_order_is_decided_in_this_method": false}, "notes_on_the_results": {"notes": ["The remaining notes are on the crystal's structure and ground state.", "The magnetic order is undecided, since the lowest states are too close to rank with confidence."]}, "run_times": {"this_property": ["Our DFT code, r²SCAN+U single point with Bader charges (14 atoms, 256 k-points, spin-polarised): 20 s on 16 vCPUs (AMD EPYC)."]}}